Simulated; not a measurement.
{"formula": "Sr5W3O14", "space_group": "Cc", "property": "refractive index and optical absorption", "method": {"name": "r²SCAN by independent particles, moved to HSE06's gap, without excitons, local fields, phonons or spin–orbit coupling", "program": "dft", "known_error": "In our tests on 54 crystals with direct gaps over 1.2 eV, it missed the refractive index measured below the gap by 3% on average, while Abbe numbers were about a quarter too high, and absorption near the edge was often only half the measured."}, "notes": ["If p, d or f levels of W form a band edge, spin–orbit coupling mixes them, which can brighten a weak or forbidden transition, though not one that parity forbids.", "The onsets share the error of HSE06's gap. In our tests on 25 oxides of early transition metals to which it gave 2 to 4 eV, HSE06 missed the measured gap, mostly an edge of absorption, by 0.4 eV on average, and was usually too wide.", "The remaining notes are on the crystal's structure and ground state.", "The crystal's structure is within 0.1 Å of space group Aea2.", "The gap in r²SCAN is typically 20 to 30% too narrow, by our tests."], "structure": {"cell": {"a": 10.821, "b": 10.727, "c": 10.876, "beta": 89.99}, "sites": [["Sr", "4a", 0, 0.0003, 0], ["Sr", "4a", -0.0001, 0.5004, 0.0533], ["Sr", "4a", 0.0041, 0.2516, 0.278], ["Sr", "4a", 0.2417, 0.2637, 0.5362], ["Sr", "4a", 0.241, 0.2364, 0.0174], ["W", "4a", 0.2428, 0.4916, 0.7743], ["W", "4a", 0.2428, 0.0086, 0.779], ["W", "4a", 0.484, 0.25, 0.2766], ["O", "4a", 0.0111, 0.2049, 0.6122], ["O", "4a", 0.011, 0.2952, 0.941], ["O", "4a", 0.1266, 0.1275, 0.8214], ["O", "4a", 0.1267, 0.3724, 0.7321], ["O", "4a", 0.1522, 0.431, 0.4026], ["O", "4a", 0.1528, 0.0682, 0.1505], ["O", "4a", 0.1703, 0.3878, 0.168], ["O", "4a", 0.1709, 0.1121, 0.3854], ["O", "4a", 0.336, 0.39, 0.8854], ["O", "4a", 0.3364, 0.1103, 0.6681], ["O", "4a", 0.3531, 0.4316, 0.6521], ["O", "4a", 0.3535, 0.0695, 0.9011], ["O", "4a", 0.3748, 0.1286, 0.2324], ["O", "4a", 0.3746, 0.3712, 0.3209]], "relaxed_in": "r²SCAN", "starting_structure": "a calculated one from the Materials Project"}, "values": {"refractive_index_at_long_wavelengths": 2.04, "electronic_permittivity": 4.17, "refractive_index_at_589_nm": 2.1, "refractive_index_at_589_nm_by_polarisation": {"along a": 2.07, "along b": 2.09, "along c": 2.15}, "birefringence_at_long_wavelengths": 0.066, "birefringence_at_589_nm": 0.075, "abbe_number": 25, "onset_of_direct_absorption_at_1_per_μm_eV": 4.44, "onset_above_band_gap_eV": 0.6, "onset_of_direct_absorption_at_10_per_μm_eV": 4.82, "direct_absorption_at_589_nm_per_μm": 0, "efficiency_of_an_ideal_solar_cell_0.5_μm_thick_by_direct_absorption_percent": 0.0}, "ground_state": {"method": "r²SCAN", "program": "dft", "energy_above_hull_meV_per_atom": 65, "magnetic_order": "none"}, "notes_on_the_results": {"notes": ["Every transition is moved up by 1.01 eV, which makes the least direct gap 4.07 eV, as in HSE06. The band gap in HSE06 is 3.84 eV, and without phonons nothing is absorbed between the two.", "The transition across r²SCAN's least direct gap, at Γ, is forbidden or nearly so: its Kane energy 2|p|²/m is under 0.01 eV. The first transition at that point whose mean Kane energy is 1 eV or more lies 1.06 eV higher.", "Direct absorption that is under 1 per μm, but can still matter in a thick piece, begins at the least direct gap of 4.07 eV.", "The polarisations' onsets lie close together: their spread, from where one reaches 1 per μm to where all do, is 0.05 eV.", "Up to 11 eV, the mean ε₂, smoothed, has a peak of 8.2 at 5.9 eV."]}, "run_times": {"this_property": ["HSE06 single point with band energies (44 atoms, 18 k-points, bands at 4 k-points): 68 s on 32 vCPUs (AMD EPYC).", "r²SCAN single point with independent-particle optics, 2 runs (44 atoms, 30 k-points): 55 s (1 k-point for the optics, 150 empty bands) and 16 min (214 empty bands) on 16 vCPUs (AMD EPYC).", "Together these used 5.0 vCPU-hours."]}}